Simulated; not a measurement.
{"series": "surface segregation, as the dopant changes (its sublattice: anion sites; crystal: InN; face: (10-10); cover: none)", "what_changes": "the dopant", "about": "These values are gathered from the members' own records, and the series may have further members that aren't given here. A pair of members is compared in the methods that have both. The methods disagree on it if two put it in opposite orders, each by more than any stated margin, and it's otherwise too close to tell if one is within that margin. Signs are counted likewise. A percentage is null where the mean size is within the margin. Agreement between methods doesn't show that they're right.", "quantities": [{"quantity": "the segregation energy from a deep layer to the lowest site in the outermost layer of the atoms that it replaces, with any cover left in place, in eV", "methods_and_checks": ["Plane-wave PAW DFT on slabs in the DFT code, with no zero-point terms. The structures were relaxed with r²SCAN+rVV10, and any other method is a single point on those. This sort of step missed our check against measurements. Against 6 measured segregation enthalpies on Si(001) and Ge(001), r²SCAN+rVV10 was off by 0.29 eV on average (53% of their mean size), and too low in 4. On the same structures the error was 0.30 eV (53%) in HSE06-D3(BJ), 0.26 eV (47%) in rev-vdW-DF2, 0.28 eV (51%) in RPBE. Of 9 differences over 0.3 eV between those cases, r²SCAN+rVV10 had the right sign in 8, and was off by 0.39 eV (72%) on average. The references are all one laboratory's, from growth that may not have reached equilibrium, and no compound was checked. RPBE has no dispersion term, so can put a state that dispersion binds, as it does a large adsorbed molecule, far too high. The methods' agreement is therefore also counted without it. "], "members": [{"member": "As", "r²SCAN+rVV10": -2.16, "HSE06-D3(BJ)": -2.05, "rev-vdW-DF2": -2.16, "RPBE": -2.23}, {"member": "C", "r²SCAN+rVV10": -0.68, "HSE06-D3(BJ)": -0.84, "rev-vdW-DF2": -0.43, "RPBE": -0.42}, {"member": "O", "note": "On a finer k-mesh, r²SCAN+rVV10 gives -0.67 eV. The program warned of one of its states in HSE06-D3(BJ).", "r²SCAN+rVV10": -0.82, "HSE06-D3(BJ)": -0.88, "rev-vdW-DF2": -0.69, "RPBE": -0.66}, {"member": "P", "r²SCAN+rVV10": -1.61, "HSE06-D3(BJ)": -1.5, "rev-vdW-DF2": -1.55, "RPBE": -1.58}, {"member": "S", "note": "Its own record lists a doubt. The program warned of one of its states in HSE06-D3(BJ).", "r²SCAN+rVV10": -1.56, "HSE06-D3(BJ)": -1.52, "rev-vdW-DF2": -1.49, "RPBE": -1.52}, {"member": "Sb", "note": "Its own record lists a doubt.", "r²SCAN+rVV10": -3.6, "HSE06-D3(BJ)": -3.41, "rev-vdW-DF2": -3.52, "RPBE": -3.67}], "agreement": {"margin": 0.03, "all methods but RPBE": {"on_each_member's_sign": {"agree": 6, "disagree": 0}, "on_each_pair's_order": {"agree": 14, "disagree": 0, "too_close_to_tell": 1}}, "all methods": {"on_each_member's_sign": {"agree": 6, "disagree": 0}, "on_each_pair's_order": {"agree": 14, "disagree": 0, "too_close_to_tell": 1}}, "HSE06-D3(BJ) against r²SCAN+rVV10": {"on_each_member's_sign": {"agree": 6, "disagree": 0}, "on_each_pair's_order": {"agree": 14, "disagree": 0, "too_close_to_tell": 1}, "mean_difference": 0.0383, "mean_absolute_difference_as_percent_of_the_mean_size": 6.4, "mean_absolute_difference_in_changes_between_members_as_percent_of_their_mean_size": 12.5}, "rev-vdW-DF2 against r²SCAN+rVV10": {"on_each_member's_sign": {"agree": 6, "disagree": 0}, "on_each_pair's_order": {"agree": 15, "disagree": 0}, "mean_difference": 0.0983, "mean_absolute_difference_as_percent_of_the_mean_size": 5.7, "mean_absolute_difference_in_changes_between_members_as_percent_of_their_mean_size": 7.9}, "RPBE against r²SCAN+rVV10": {"on_each_member's_sign": {"agree": 6, "disagree": 0}, "on_each_pair's_order": {"agree": 15, "disagree": 0}, "mean_difference": 0.0583, "mean_absolute_difference_as_percent_of_the_mean_size": 6.0, "mean_absolute_difference_in_changes_between_members_as_percent_of_their_mean_size": 12.6}}}, {"quantity": "the segregation energy from a deep layer to the lowest site in the second outermost layer of the atoms that it replaces, with any cover left in place, in eV", "methods_and_checks": ["Plane-wave PAW DFT on slabs in the DFT code, with no zero-point terms. The structures were relaxed with r²SCAN+rVV10, and any other method is a single point on those. This sort of step missed our check against measurements. Against 6 measured segregation enthalpies on Si(001) and Ge(001), r²SCAN+rVV10 was off by 0.29 eV on average (53% of their mean size), and too low in 4. On the same structures the error was 0.30 eV (53%) in HSE06-D3(BJ), 0.26 eV (47%) in rev-vdW-DF2, 0.28 eV (51%) in RPBE. Of 9 differences over 0.3 eV between those cases, r²SCAN+rVV10 had the right sign in 8, and was off by 0.39 eV (72%) on average. The references are all one laboratory's, from growth that may not have reached equilibrium, and no compound was checked. RPBE has no dispersion term, so can put a state that dispersion binds, as it does a large adsorbed molecule, far too high. The methods' agreement is therefore also counted without it. "], "members": [{"member": "As", "r²SCAN+rVV10": -0.52, "HSE06-D3(BJ)": -0.4, "rev-vdW-DF2": -0.5, "RPBE": -0.5}, {"member": "C", "r²SCAN+rVV10": -0.44, "HSE06-D3(BJ)": -0.45, "rev-vdW-DF2": -0.41, "RPBE": -0.39}, {"member": "O", "note": "On a finer k-mesh, r²SCAN+rVV10 gives 0.16 eV. The program warned of one of its states in HSE06-D3(BJ).", "r²SCAN+rVV10": 0.13, "HSE06-D3(BJ)": 0.15, "rev-vdW-DF2": 0.11, "RPBE": 0.14}, {"member": "P", "r²SCAN+rVV10": -0.31, "HSE06-D3(BJ)": -0.24, "rev-vdW-DF2": -0.27, "RPBE": -0.27}, {"member": "S", "note": "Its own record lists a doubt. On a finer k-mesh, r²SCAN+rVV10 gives 0.23 eV. The program warned of one of its states in HSE06-D3(BJ).", "r²SCAN+rVV10": 0.08, "HSE06-D3(BJ)": 0.15, "rev-vdW-DF2": 0.13, "RPBE": 0.11}, {"member": "Sb", "note": "Its own record lists a doubt.", "r²SCAN+rVV10": -1.34, "HSE06-D3(BJ)": -1.07, "rev-vdW-DF2": -1.3, "RPBE": -1.36}], "agreement": {"margin": 0.03, "all methods but RPBE": {"on_each_member's_sign": {"agree": 6, "disagree": 0}, "on_each_pair's_order": {"agree": 13, "disagree": 1, "too_close_to_tell": 1}}, "all methods": {"on_each_member's_sign": {"agree": 6, "disagree": 0}, "on_each_pair's_order": {"agree": 13, "disagree": 1, "too_close_to_tell": 1}}, "HSE06-D3(BJ) against r²SCAN+rVV10": {"on_each_member's_sign": {"agree": 6, "disagree": 0}, "on_each_pair's_order": {"agree": 13, "disagree": 1, "too_close_to_tell": 1}, "mean_difference": 0.09, "mean_absolute_difference_as_percent_of_the_mean_size": 19.9, "mean_absolute_difference_in_changes_between_members_as_percent_of_their_mean_size": 18.3}, "rev-vdW-DF2 against r²SCAN+rVV10": {"on_each_member's_sign": {"agree": 6, "disagree": 0}, "on_each_pair's_order": {"agree": 14, "disagree": 0, "too_close_to_tell": 1}, "mean_difference": 0.0267, "mean_absolute_difference_as_percent_of_the_mean_size": 7.1, "mean_absolute_difference_in_changes_between_members_as_percent_of_their_mean_size": 4.5}, "RPBE against r²SCAN+rVV10": {"on_each_member's_sign": {"agree": 6, "disagree": 0}, "on_each_pair's_order": {"agree": 14, "disagree": 0, "too_close_to_tell": 1}, "mean_difference": 0.0217, "mean_absolute_difference_as_percent_of_the_mean_size": 6.0, "mean_absolute_difference_in_changes_between_members_as_percent_of_their_mean_size": 4.8}}}]}